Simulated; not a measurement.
{"formula": "CeRhZn", "space_group": "Pnma", "property": "electric field gradients and quadrupole couplings", "method": {"name": "r²SCAN", "program": "dft", "known_error": "In our tests on 74 crystals, none a known magnet or with a U, 83 quadrupole couplings lay typically 10% from the measured ones, but small ones can be far off, and in four salts with nearly degenerate d orbitals Fe's Mössbauer splittings were mostly 1.6 to 3 times too large."}, "notes": ["The gradients are for atoms at rest. Vzz is the tensor's principal value of largest size. A coupling is the size of eQVzz/h, for the isotope's tabulated quadrupole moment Q (Stone, IAEA, INDC(NDS)-0833, 2021). A site's number counts its element's sites in the structure's order.", "Spin–orbit coupling is left out, which can move the gradients at and beside Ce. In our tests it moved some heavy elements' by next to nothing, and Bi's in Bi₂Se₃ by over half.", "The gradients are those of the magnetic state, whose order, uneven filling of the orbitals or slight distortion can give a site a gradient or an asymmetry that the structure's symmetry forbids. Where it makes a site's atoms differ, the largest is given. An NQR line leaves out the hyperfine field of that order, which would split it.", "The remaining notes are on the crystal's structure and ground state.", "r²SCAN leaves the 4f electron of trivalent Ce at the Fermi level, which can make an insulator a metal. A partly filled 4f shell has several states in r²SCAN, and a calculation can end in one that is up to 0.1 eV per atom above the lowest.", "r²SCAN can give a metal moments that are too large, or that the real one lacks, and can choose the wrong order."], "caution": "Some of these results are doubtful; see the notes after them.", "values": {"sites": {"Ce1": {"Vzz_1e21_V_per_m2": null}, "Ce2": {"Vzz_1e21_V_per_m2": null}, "Rh1": {"Vzz_1e21_V_per_m2": 14.1, "asymmetry": 0.63}, "Rh2": {"Vzz_1e21_V_per_m2": 16.5, "asymmetry": 0.88}, "Zn1": {"Vzz_1e21_V_per_m2": 2.62, "asymmetry": 0.93, "Vzz_axis": "at 84° to its shortest bond (to Rh)", "isotope": "67Zn", "quadrupole_coupling_size_MHz": 7.73, "highest_NQR_line_MHz": 2.07}, "Zn2": {"Vzz_1e21_V_per_m2": -1.53, "asymmetry": 0.49, "Vzz_axis": "at 50° to its shortest bond (to Rh)", "isotope": "67Zn", "quadrupole_coupling_size_MHz": 4.52, "highest_NQR_line_MHz": 1.3}}}, "structure": {"cell": {"a": 7.513, "b": 3.851, "c": 16.113}, "sites": [["Ce", "4c", 0.0633, 0.25, 0.2151], ["Ce", "4c", 0.1788, 0.25, 0.441], ["Rh", "4c", 0.2464, 0.25, 0.8203], ["Rh", "4c", 0.2528, 0.25, 0.0609], ["Zn", "4c", 0.1088, 0.25, 0.651], ["Zn", "4c", 0.4959, 0.25, 0.5583]], "relaxed_in": "r²SCAN", "starting_structure": "a calculated one from the Materials Project"}, "ground_state": {"method": "r²SCAN", "program": "dft", "energy_above_hull_meV_per_atom": 0, "magnetic_order": "antiferromagnetic", "kind_of_order_is_decided_in_this_method": false}, "notes_on_the_results": {"notes": ["In 10²¹ V/m², Vzz comes out as −6.7 (asymmetry 0.58) at Ce1 and −9.67 (asymmetry 0.17) at Ce2. That isn't given as a value, since the f shell may be partly filled, and this calculation can't be relied on for which of its orbitals are filled.", "At Rh1 and Rh2, a coarser mesh of k-points may change the gradient by up to a quarter, or by 0.04 × 10²¹ V/m² where it is small.", "Where the asymmetry is near 1, Vzz's sign and axis say little.", "The remaining notes are on the crystal's structure and ground state.", "The magnetic order is undecided, since the lowest states are too close to rank with confidence."]}, "run_times": {"this_property": ["r²SCAN single point with electric field gradients, with its SCF unconverged (48 atoms, 120 k-points, spin-polarised): 28 min on 32 vCPUs (AMD EPYC).", "r²SCAN single point with electric field gradients, with its SCF unconverged (48 atoms, 81 k-points, spin-polarised): 51 min on 16 vCPUs (AMD EPYC).", "r²SCAN single point with electric field gradients, 2 runs (48 atoms, spin-polarised): 33 min (120 k-points) and 3.3 h (81 k-points) on 32 vCPUs.", "Together these used 151 vCPU-hours."]}}